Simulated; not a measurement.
{"material": "amorphous La₆₄Sr₃₆ oxide", "nominal_atomic_percent": {"La": 27.59, "O": 56.9, "Sr": 15.52}, "how_its_cells_were_made": "The learned potential PET-MAD-S 1.6 cooled 6 melts of about 101 atoms (starting temperature 3500 to 4100 K) at 77 to 800 K/ps, with its pressure corrected to DFT's, to 45% of their starting temperature, and then to 300 K in a few ps. VASP, in r²SCAN+rVV10 without spin, then relaxed each glass's atoms and volume at 0 K. Springs kept the hot anions from pairing. So fast a quench leaves more disorder than a real glass has, and the composition may really crystallise or unmix.", "cell": "Number 3 of 6. One cell's values scatter about the glass's.", "atoms_in_the_cell": {"La": 28, "O": 58, "Sr": 16}, "structure": {"method": "A learned potential's quench, last relaxed in r²SCAN+rVV10 by our DFT code.", "cubic_cell_side_angstrom": 12.398, "positions_angstrom": {"La": [[3.05, 8.68, 7.24], [3.77, 2.83, 3.69], [9.09, 0.61, 8.99], [0.03, 5.12, 11.39], [12.16, 7.51, 8.59], [10.18, 5.42, 2.12], [3.9, 7.05, 2.96], [3.33, 4.35, 0.21], [3.57, 2.12, 7.42], [0.76, 2.1, 9.48], [2.27, 8.19, 11.33], [9.38, 6.0, 5.56], [1.73, 10.79, 1.61], [7.03, 2.85, 6.03], [10.59, 11.27, 2.24], [6.29, 6.53, 12.08], [11.71, 10.81, 11.22], [6.2, 2.73, 9.78], [0.6, 4.89, 5.89], [4.17, 5.57, 6.02], [8.04, 11.15, 11.89], [4.98, 9.76, 0.97], [3.02, 11.88, 4.99], [12.34, 1.42, 5.93], [9.83, 2.25, 3.51], [6.8, 6.02, 8.19], [12.31, 8.68, 5.05], [9.35, 11.5, 5.51]], "O": [[1.6, 9.32, 9.15], [1.92, 1.34, 4.37], [11.12, 5.92, 6.96], [1.82, 0.6, 7.33], [2.74, 5.09, 4.22], [1.36, 6.5, 9.93], [8.56, 10.44, 3.51], [4.41, 1.2, 9.38], [11.1, 6.83, 3.83], [6.2, 11.76, 0.74], [10.8, 9.54, 6.49], [5.56, 2.2, 2.38], [4.72, 1.08, 5.72], [4.64, 6.99, 8.15], [0.62, 9.32, 0.04], [10.89, 6.11, 9.93], [9.82, 9.88, 0.45], [9.09, 0.76, 1.78], [10.96, 3.37, 1.52], [11.47, 3.08, 10.52], [5.53, 4.23, 4.72], [7.54, 10.55, 6.52], [10.8, 9.24, 9.64], [9.91, 12.32, 11.0], [8.38, 2.46, 10.33], [11.18, 6.54, 0.45], [1.64, 10.21, 5.91], [0.6, 12.25, 9.95], [4.55, 8.03, 11.54], [8.12, 6.13, 1.16], [3.28, 10.96, 12.12], [4.94, 5.55, 1.47], [5.25, 4.68, 10.92], [12.23, 3.12, 7.52], [8.34, 4.51, 7.11], [4.31, 7.8, 5.23], [5.91, 8.35, 2.7], [2.05, 3.64, 10.72], [11.85, 3.24, 4.51], [8.72, 4.36, 3.93], [12.36, 12.29, 1.06], [4.4, 10.28, 8.22], [1.25, 7.21, 6.5], [2.83, 8.64, 1.8], [11.05, 0.33, 4.16], [7.06, 9.01, 12.27], [5.39, 3.93, 7.83], [7.56, 7.27, 9.9], [3.74, 11.64, 2.77], [7.58, 11.05, 9.54], [7.21, 1.54, 7.94], [7.75, 7.38, 6.54], [10.68, 0.2, 7.29], [8.19, 1.19, 4.84], [1.86, 6.08, 0.41], [0.02, 9.8, 3.02], [2.72, 2.6, 1.59], [2.56, 4.23, 7.12]], "Sr": [[0.52, 2.02, 2.33], [6.71, 4.35, 2.56], [9.98, 2.03, 12.15], [0.4, 7.64, 1.78], [3.31, 5.21, 9.29], [6.95, 0.19, 2.91], [4.24, 0.75, 0.81], [8.24, 8.55, 1.97], [2.94, 11.54, 9.76], [0.14, 10.98, 7.83], [6.51, 8.91, 5.08], [5.85, 9.08, 9.79], [9.67, 7.69, 11.32], [8.87, 9.18, 8.07], [10.27, 4.19, 8.64], [6.0, 11.92, 7.66]]}}, "density": {"method": "The volume that VASP's r²SCAN+rVV10 gave after the learned potential's quench.", "known_error": "It was 4% from the measured density (root mean square) in 45 oxide glasses and dense films.", "g_per_cm3": 5.42}, "thermal_conductivity": {"method": "Calculated by the harmonic theory of Allen and Feldman, in r²SCAN+rVV10 without spin, by our plane-wave PAW DFT code. That relaxed the cell's atoms again at its volume, to 0.003 eV/Å, and found its force constants by perturbation theory, at 500 eV and Γ. They were interpolated to 4×4×4 wavevectors, with the long-ranged forces of the Born charges. A mode's diffusivity sums its couplings to the others by the heat flux, and we gave that sum's delta function a Gaussian's standard deviation of 0.73 meV, which is four spacings of the lower half of the modes. The modes have Bose–Einstein statistics, and the structure is frozen at every temperature. Anharmonicity, the long free paths of sound waves, any electrons' heat and a film's interfaces are left out.", "known_error": "It usually reads low, and it failed its check on films. For about 55 bulk oxide glasses at room temperature, it gave a median 0.8 of the measured value, and 0.65 to 1.1 for eight in ten. About a quarter of those were measured as diffusivities, which we multiplied by our own heat capacities. For 19 oxide and nitride films the median was 0.8 too, but that range was 0.5 to 1.6, and it predicted the changes between one laboratory's films no better than assuming none. In–Zn and In–Ga–Zn oxides read 0.45 to 0.75, and no oxide of Hf or Zr could be checked. Other temperatures are nearly unchecked, and the cold values can be much lower still, as Si₃N₄'s was at 100 K.", "at_300_k_w_per_m_k": 0.678, "along_x_y_and_z_at_300_k_w_per_m_k": [0.725, 0.638, 0.67], "by_temperature_w_per_m_k": {"100 K": 0.438, "150 K": 0.55, "200 K": 0.614, "250 K": 0.653, "300 K": 0.678, "400 K": 0.706, "500 K": 0.72, "600 K": 0.728}}, "dielectric_response": {"method": "Perturbation theory in r²SCAN+rVV10 by our DFT code, on a shifted 2×2×2 mesh, with the ions' part from the harmonic modes at Γ. One soft mode can dominate that part in a cell.", "known_error": "These weren't themselves checked against measurements. In 356 oxide cells both constants were a median 2% above those of a method in VASP, whose static constant erred by about 25% against measured oxides. That one was 1.6 to 1.8 times too high for five of nine films with much La or Zr, and only 0.4 to 0.6 of the four highest measured constants, those of Nb₂O₅, SrTa₂O₆, LaLuO₃ and a bismuth borate.", "electronic_dielectric_constant": 3.86, "static_dielectric_constant": 18.8, "mean_born_charges_e": {"La": 3.86, "O": -2.54, "Sr": 2.44}}, "notes_on_the_results": {"remarks": ["2 of the 6 melts showed Bragg peaks at first, and ended amorphous only when cooled again, faster."]}, "run_times": ["r²SCAN+rVV10 relaxation, perturbation theory with a field and Allen–Feldman sums in our DFT code (102 atoms): 861 s on 16 vCPUs (AMD EPYC)."]}